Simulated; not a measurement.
{"guest": "N", "face": "Ir(111)", "about": "N in place of Ir, from the face inwards. That bears on whether it gathers at the face of a growing film of Ir, or is buried in it. The face was cut from the crystal with a = 3.86 Å.", "method": "Plane-wave PAW DFT in VASP 6.6.1, with its usual datasets at 450 eV. rev-vdW-DF2 made the structures, from the proposals of the learned potential PET-MAD. RPBE, BEEF-vdW and r²SCAN+rVV10 are single points on those, with all lengths scaled to each one's own lattice. The face is an ideal one, in a small cell with no other defect, and energies are electronic unless they say otherwise. The slab is Ir54, 11.1 Å thick with its lowest 18 atoms held, in a cell of 0.58 nm² by 24.6 Å. Its k-mesh is 3×3 for structures and 4×4 shifted for energies, which are extrapolated from a Gaussian smearing of 0.2 eV, and have a dipole correction. The slab's runs have no spin, and each state was tested for a magnet from one start in rev-vdW-DF2. Against rev-vdW-DF2's, lengths are +0.7% in RPBE, +0.6% in BEEF-vdW, -0.4% in r²SCAN+rVV10. The guest is counted from NH3 less 3/2 H2, in the gas, and the atom that it replaces from solid Ir.", "search": "One Ir atom was replaced in each of 3 of its planes. At each site, PET-MAD relaxed 32 starts up to 1.5 Å off the site, and DFT the lowest one or two that stayed within 2.4 Å of it and left the other atoms on theirs. Any structure in which whole planes of the film had slid was set aside, even if lower, since these values are for the unfaulted film. The guest may be lower between the atoms, on top of the face, or where a neighbour has filled the site, none of which is sought here, and nor is any barrier.", "known_errors": ["Our check against measurements, mostly quoted ones, had only lone atoms in pure metals, with no halogen and only two on a lattice site. It added the interstitials' zero-point energies. For the deepest H's energy against the enthalpy of solution in the bulk, in 14 cases (H), rev-vdW-DF2 was off by a mean 0.11 eV (24% of their mean size), and by 21% in the changes between them, which met our mark. The first figure is 42% in RPBE, 52% in BEEF-vdW and 23% in r²SCAN+rVV10. For the face's state against the deepest, beside the enthalpy of segregation, in 15 cases (C, S, Si and H), rev-vdW-DF2 was off by a mean 0.29 eV (23% of their mean size), and by 56% in the changes between them, which missed our mark. The first figure is 25% in RPBE, 25% in BEEF-vdW and 30% in r²SCAN+rVV10. Those on a lattice site were off by 0.70 eV (50%) and 0.75 eV (79%), against measurements that we had marked beforehand as weak.", "In random samples, the differences between a case's states and tops moved by a mean 0.01 eV (1% of their mean size) and at most 0.10 eV, in 174 cases, with two more k-points each way in rev-vdW-DF2. Lone atoms' formation energies then moved by a mean 0.01 eV (1% of their mean size) and at most 0.14 eV, in 171 cases. The Bader charges' grid wasn't tested.", "Our DFT code, a second code with its own datasets, differed on the energies between states and tops by a mean 0.02 eV (1% of their mean size) and at most 0.14 eV, in 122 cases, and in r²SCAN+rVV10 by a mean 0.02 eV (1% of their mean size) and at most 0.15 eV, in 122 cases. It didn't repeat the formation energies.", "On lattice sites, a larger slab moved those differences in rev-vdW-DF2 by a mean 0.11 eV (13% of their mean size) and at most 0.53 eV, in 18 cases, and the formation energies by a mean 0.09 eV (5% of their mean size) and at most 0.59 eV, in 20 cases.", "Between the atoms, a larger slab moved those differences in rev-vdW-DF2 by a mean 0.08 eV (4% of their mean size) and at most 0.37 eV, in 9 cases, and the formation energies by a mean 0.05 eV (4% of their mean size) and at most 0.20 eV, in 9 cases.", "With three times the starts, on the same potential, 1 of 119 states and 1 of 15 tops were new or over 0.05 eV lower."], "sites": [{"site_under_the_outermost_atoms_Å": 0.0, "the_guest_lies": "beside or over the vacancy, rather than in it", "formation_energy_eV": {"rev-vdW-DF2": 2.35, "RPBE": 2.47, "BEEF-vdW": 2.3, "r²SCAN+rVV10": 2.52, "range": "0.22 eV, 9% of their mean size", "signs": "agree"}, "energy_over_that_at_4.4_Å_eV": {"rev-vdW-DF2": -2.16, "RPBE": -2.26, "BEEF-vdW": -2.24, "r²SCAN+rVV10": -2.19, "range": "0.10 eV, 5% of their mean size", "signs": "agree"}, "in_rev-vdW-DF2": {"move_off_the_site_Å": 2.22, "height_over_the_clean_face's_outermost_atoms_Å": 1.2, "nearest_neighbours_Å": {"Ir": [1.85, 1.85]}, "bader_charge_e": -0.59, "largest_move_of_a_film_atom_Å": 0.13, "it_and_its_neighbours_Å": "N 0.00 0.00 1.20; Ir -1.43 0.45 0.11; Ir 1.43 0.45 0.11"}}, {"site_under_the_outermost_atoms_Å": 2.2, "the_guest_lies": "beside or over the vacancy, rather than in it", "formation_energy_eV": {"rev-vdW-DF2": 3.85, "RPBE": 4.06, "BEEF-vdW": 3.89, "r²SCAN+rVV10": 4.0, "range": "0.21 eV, 5% of their mean size", "signs": "agree"}, "energy_over_that_at_4.4_Å_eV": {"rev-vdW-DF2": -0.66, "RPBE": -0.67, "BEEF-vdW": -0.65, "r²SCAN+rVV10": -0.72, "range": "0.07 eV, 10% of their mean size", "signs": "agree"}, "in_rev-vdW-DF2": {"move_off_the_site_Å": 1.15, "height_over_the_clean_face's_outermost_atoms_Å": -1.03, "nearest_neighbours_Å": {"Ir": [1.96, 1.96, 1.96]}, "bader_charge_e": -0.66, "largest_move_of_a_film_atom_Å": 0.08, "it_and_its_neighbours_Å": "N 0.00 0.00 -1.03; Ir 0.00 1.65 0.03; Ir 1.43 -0.82 0.03; Ir -1.43 -0.82 0.03"}}, {"site_under_the_outermost_atoms_Å": 4.4, "the_guest_lies": "beside or over the vacancy, rather than in it", "formation_energy_eV": {"rev-vdW-DF2": 4.51, "RPBE": 4.73, "BEEF-vdW": 4.54, "r²SCAN+rVV10": 4.71, "range": "0.22 eV, 5% of their mean size", "signs": "agree"}, "in_rev-vdW-DF2": {"move_off_the_site_Å": 1.05, "height_over_the_clean_face's_outermost_atoms_Å": -4.72, "nearest_neighbours_Å": {"Ir": [1.99, 1.99, 2.0]}, "bader_charge_e": -0.68, "largest_move_of_a_film_atom_Å": 0.07, "it_and_its_neighbours_Å": "N 0.00 0.00 -4.72; Ir -1.89 -0.53 -4.38; Ir -0.49 1.90 -4.38; Ir -0.44 0.26 -6.65"}}], "doubts": ["Some of these results are doubtful; see the notes after them."], "notes_on_the_results": {"doubts": ["The state at 0.0 Å isn't the lowest that was found. A structure with the guest over 2.4 Å from the site lies 0.16 eV lower, in rev-vdW-DF2 on the structures' mesh, and such structures weren't sought for themselves."]}, "run_times": ["rev-vdW-DF2 single points on a crystal at several volumes in VASP (1 atoms): 359 s on 16 vCPUs (AMD EPYC).", "RPBE single points on a crystal at several volumes in VASP (1 atoms): 35 s on 16 vCPUs (AMD EPYC).", "BEEF-vdW single points on a crystal at several volumes in VASP (1 atoms): 226 s on 16 vCPUs (Intel Xeon).", "r²SCAN+rVV10 single points on a crystal at several volumes in VASP (1 atoms): 80 s on 16 vCPUs (AMD EPYC).", "a search with the learned potential PET-MAD, 4 runs (54 atoms): 49 to 79 s each on 16 vCPUs (AMD EPYC).", "rev-vdW-DF2 relaxation of a slab in VASP, with the learned potential PET-MAD choosing the steps, 9 runs (54 atoms): 673 to 1,684 s each on 16 vCPUs (AMD EPYC).", "rev-vdW-DF2 single point on a slab in VASP, with Bader's charges by critic2, 6 runs (54 atoms): 342 to 625 s each on 16 vCPUs (AMD EPYC, Intel Xeon).", "RPBE, BEEF-vdW and r²SCAN+rVV10 single points on a slab in VASP, 4 runs (54 atoms): 1,655 to 2,778 s each on 16 vCPUs (AMD EPYC).", "rev-vdW-DF2 test for spin in VASP, 4 runs (54 atoms): 1,069 to 1,847 s each on 16 vCPUs (AMD EPYC, Intel Xeon).", "rev-vdW-DF2 relaxation of a molecule, and its single points in four functionals, in VASP, 2 runs (2 to 4 atoms): 132 to 197 s each on 16 vCPUs (AMD EPYC, Intel Xeon)."]}